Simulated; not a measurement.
{"formula": "Bi6O8S", "space_group": "R-3", "property": "infrared spectrum", "method": {"name": "r²SCAN, from the harmonic vibrations at Γ and the Born charges", "program": "dft", "known_error": "In our tests of r²SCAN on 200 measured infrared and Raman lines of 41 crystals, half of the frequencies were within 1.6% and nine in ten within 7%, soft ones worst, but no intensity was compared with a measurement."}, "notes": ["By symmetry, the optical modes are 7Ag + 7Eg, seen in Raman spectra alone; and 7Au + 7Eu, seen in infrared spectra alone.", "The lines are at their harmonic, transverse frequencies. Stability away from Γ wasn't calculated. Only some are described one by one, mostly the strongest. Intensities are areas, averaged over directions and for a mole of the formula as it's written. A relative one has the largest as 100, and is null where symmetry forbids the line. Brackets give the direction of the field that is absorbed. Only the main shares of the kinetic energy are given. A line with no motion named may still stretch bonds.", "The values leave out spin–orbit coupling.", "The remaining notes are on the crystal's structure and ground state.", "With spin–orbit coupling a gap in r²SCAN is usually too narrow, so it needn't be nearer the real one than the gap without."], "caution": "The crystal's structure or ground state is in some doubt; see the notes after the results.", "structure": {"cell": {"a": 6.886, "c": 20.486}, "sites": [["Bi", "18f", 0.0004, 0.3203, 0.428], ["O", "6c", 0, 0, 0.404], ["O", "18f", 0.0528, 0.6417, 0.8002], ["S", "3a", 0, 0, 0]], "relaxed_in": "r²SCAN", "starting_structure": "a calculated one from the Alexandria database"}, "values": {"infrared_active_lines": 14, "strongest_line_cm-1": 331, "its_intensity_km_per_mol": 3573, "total_intensity_km_per_mol": 15177, "highest_polar_longitudinal_frequency_cm-1": 607, "lines": [{"frequency_cm-1": 56, "symmetry": "Eg", "relative_intensity": null, "raman_active": true, "kinetic_energy": "Bi 99%"}, {"frequency_cm-1": 106, "symmetry": "Eu (⊥ c)", "relative_intensity": 71, "raman_active": false, "kinetic_energy": "Bi 53%, S 24%, O 23%"}, {"frequency_cm-1": 128, "symmetry": "Au (∥ c)", "relative_intensity": 20, "raman_active": false, "kinetic_energy": "Bi 49%, S 41%"}, {"frequency_cm-1": 197, "symmetry": "Au (∥ c)", "relative_intensity": 19, "raman_active": false, "kinetic_energy": "O 61%, S 19%, Bi 19%"}, {"frequency_cm-1": 205, "symmetry": "Eu (⊥ c)", "relative_intensity": 61, "raman_active": false, "kinetic_energy": "O 68%, Bi 31%"}, {"frequency_cm-1": 331, "symmetry": "Eu (⊥ c)", "relative_intensity": 100, "raman_active": false, "kinetic_energy": "O 95%", "motion": "stretches Bi–O"}, {"frequency_cm-1": 404, "symmetry": "Au (∥ c)", "relative_intensity": 33, "raman_active": false, "kinetic_energy": "O 88%", "motion": "stretches Bi–O"}, {"frequency_cm-1": 540, "symmetry": "Eu (⊥ c)", "relative_intensity": 46, "raman_active": false, "kinetic_energy": "O 96%", "motion": "stretches Bi–O"}, {"frequency_cm-1": 553, "symmetry": "Au (∥ c)", "relative_intensity": 41, "raman_active": false, "kinetic_energy": "O 95%", "motion": "stretches Bi–O"}, {"frequency_cm-1": 626, "symmetry": "Eg", "relative_intensity": null, "raman_active": true, "kinetic_energy": "O 97%", "motion": "stretches Bi–O"}], "all_absorbing_lines_cm-1": [63, 64, 106, 128, 128, 130, 197, 205, 289, 331, 404, 446, 540, 553], "their_relative_intensities": [1, 0, 71, 20, 3, 14, 19, 61, 1, 100, 33, 15, 46, 41]}, "ground_state": {"method": "r²SCAN", "program": "dft", "energy_above_hull_meV_per_atom": 26, "magnetic_order": "none"}, "notes_on_the_results": {"notes": ["The Born charges, as means over directions and each element's atoms, are 4.25 for Bi, −2.76 for O and −3.42 for S.", "The remaining notes are on the crystal's structure and ground state.", "The crystal's relaxation moved far from the starting structure.", "Without spin–orbit coupling, a wide gap in r²SCAN of an oxide of Bi is typically within about 10% of the measured edge of absorption."]}, "run_times": {"this_property": ["r²SCAN DFPT Γ-point phonons, permittivity and Born charges with their ground state (15 atoms, 4×4×4 k-mesh, 6×6×6 k-mesh for the field's response in a reduced basis): 7.9 min on 16 vCPUs (AMD EPYC)."]}}